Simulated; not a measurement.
{"formula": "Zn2AlO2N", "space_group": "Cmc2_1", "property": "doping limits", "method": {"name": "r²SCAN supercells of the charged native defects, at one k-point, corrected for their size, and set against HSE06's band edges", "program": "VASP 6.6.1, with our DFT code for the band edges and the permittivity, and pydefect 0.10.1 for the correction", "known_error": "Where two crystals' limits differed by 0.75 eV or more, the one with the lower value had reached the higher measured carrier density in 26 of 26 p-type pairs, mostly against three oxides, and 36 of 47 n-type ones, and in wide gaps the limits can be too hopeful by 0.7 eV or more."}, "notes": ["The limits are from vacancies of Zn, Al, O and N; interstitial Zn, Al, O and N; the antisites O on N, O on Zn, O on Al, N on Zn, N on Al, Zn on O, Zn on N, Al on O, Al on N, Al on Zn, N on O and Zn on Al. Net charges are in brackets, with any spin. With its electrons paired, each is taken at its usual charges, or, if it has none, at growing charges of both signs, up to one that is too great for it, and beyond 4 only as far as its ions' full charges lead. Unpaired electrons are tried where one of those states has a level for them. A listed state needn't be the defect's stable one anywhere in the gap, and at a high charge may include carriers that the host traps beside it. The supercell has 72 atoms, and its images lie 9.5 Å apart. There, at one mean-value k-point, away from Γ, VASP relaxed 168 defect structures with PBEsol, and then, with r²SCAN, each defect's best at each charge that it held. A relaxation stops, often at its first step in the second functional, once it is predicted to gain under 4 meV more in the first or 8 meV in the second, and that gain is counted. One that runs out of steps may have up to 50 meV left. The size correction (after Kumagai and Oba) uses a static permittivity of 8.0 to 10.1 by axis.", "A limit is the Fermi level at which the first of these native defects costs nothing, and says nothing of whether a dopant dissolves or is shallow.", "The remaining notes are on the crystal's structure and ground state.", "The gap of an oxide of Zn, Cd, In or tetravalent Sn in r²SCAN is often half the real one."], "caution": "Some of these results are doubtful; see the notes after them.", "values": {"host_band_gap_eV": 3.31, "p_type_limit_above_valence_band_eV": 1.91, "n_type_limit_below_conduction_band_eV": 0.27, "growth_for_these_limits": "the one that needs the least gas"}, "structure": {"cell": {"a": 9.463, "b": 5.531, "c": 5.169}, "sites": [["Zn", "8b", 0.1594, 0.1751, 0], ["Al", "4a", 0, 0.3406, 0.4963], ["O", "8b", 0.1551, 0.1761, 0.6045], ["N", "4a", 0, 0.3548, 0.1405]], "relaxed_in": "r²SCAN", "starting_structure": "a calculated one from the Alexandria database"}, "ground_state": {"method": "r²SCAN", "program": "our DFT code", "energy_above_hull_meV_per_atom": 10, "magnetic_order": "none"}, "notes_on_the_results": {"notes": ["Aligned by the mean electrostatic potential, HSE06's valence-band top lies 0.75 eV below r²SCAN's, and its conduction-band bottom 0.25 eV above r²SCAN's, whose gap is 2.31 eV with the supercell's settings. The chemical potentials are bounded by the crystal's competing phases, calculated in our DFT code with r²SCAN at 0 K, and by N₂ and O₂ at 1000 K and 1 bar, with free energies from CODATA and the NIST-JANAF tables. Any lower form of its own formula is ignored. These energies put the crystal 10 meV per atom above its competing phases of other formulas, which is within the functional's error, so it is taken as level with them, which narrows the chemical potentials' range or fixes them.", "p-type limit: 1.91 eV, counted from the valence-band top into the gap. With the Fermi level there, O on N (+) and Al on Zn (+) cost nothing. This is with chemical potentials, counted from the elements at 0 K, of 0.00 eV for Zn, −3.40 eV for Al, −3.37 eV for O and −0.07 eV for N, in equilibrium with elemental Zn, solid Zn₃N₂ from the Materials Project and solid ZnAl₂O₄ from the Materials Project. By these energies the crystal can't form from N₂ and O₂ at 1000 K and 1 bar (−1.03 eV for N and −1.10 eV for O), so the growth that needs the least of those gases is taken, whether or not it is the best. For p-type doping it is usually the worst.", "In that growth, with the Fermi level at the valence-band top, the formation energies, in the order in which the donors would pin it, are −1.91 eV for O on N (+), −1.91 eV for Al on Zn (+), −1.37 eV for the O vacancy (2+), −1.05 eV for interstitial Zn (2+), −1.24 eV for the N vacancy (3+), −1.18 eV for Zn on N (3+), −1.37 eV for Zn on O (4+), −1.01 eV for interstitial Al (3+), −0.59 eV for Zn on O (2+), −0.79 eV for Zn on O (3+, spin 1/2), −0.83 eV for Al on N (5+, spin 1/2), −0.53 eV for Zn on N (4+, spin 1/2), −0.70 eV for Al on N (6+), −0.58 eV for Al on O (5+), −0.30 eV for interstitial N (3+), −0.40 eV for Zn on N (5+), −0.13 eV for the N vacancy (2+, spin 1/2), −0.14 eV for Al on N (4+), −0.04 eV for Al on O (4+, spin 1/2), 0.20 eV for the O vacancy (+, spin 1/2), 0.43 eV for interstitial N (2+, spin 1/2), 0.70 eV for Al on O (3+), 1.37 eV for Zn on N (2+, spin 1/2), 0.73 eV for the N vacancy (+), 2.97 eV for N on Al (3+, spin 1/2), 2.99 eV for Al on N (3+, spin 1/2), 2.20 eV for Al on O (2+, spin 1/2), 2.29 eV for N on Al (2+), 1.47 eV for interstitial N (+, spin 1), 3.17 eV for N on Zn (2+, spin 1/2), 2.08 eV for interstitial Zn (+, spin 1/2), 4.92 eV for Al on N (2+), 8.52 eV for O on Al (3+), 2.94 eV for N on Zn (+), 6.42 eV for O on Zn (2+), 6.83 eV for O on Al (2+, spin 1/2), 4.01 eV for N on Al (+, spin 1/2), 4.27 eV for Zn on N (+), 4.60 eV for Al on O (+), 6.55 eV for O on Zn (+, spin 1/2) and 7.27 eV for O on Al (+, spin 1). Where a defect costs more at a greater charge, by these energies it never takes that charge with the Fermi level in the gap. O on N (+) has 2 Al at 1.85 Å and 2 Zn at 2.08 Å, where N had 2 Al at 1.84 Å and 2 Zn at 1.95 Å.", "n-type limit: 0.27 eV, counted from the conduction-band bottom into the gap. With the Fermi level there, N on O (−) costs nothing. This is with chemical potentials, counted from the elements at 0 K, of 0.00 eV for Zn, −3.59 eV for Al, −3.27 eV for O and −0.07 eV for N, in equilibrium with elemental Zn, solid Zn₃N₂ from the Materials Project, solid ZnAl₂O₄ from the Materials Project and solid ZnO from the Materials Project. By these energies the crystal can't form from N₂ and O₂ at 1000 K and 1 bar (−1.03 eV for N and −1.10 eV for O), so the growth that needs the least of those gases is taken, whether or not it is the best. For p-type doping it is usually the worst.", "In that growth, with the Fermi level at the conduction-band bottom, the formation energies, in the order in which the acceptors would pin it, are −0.27 eV for N on O (−), −0.06 eV for Zn on Al (−), 2.03 eV for the Zn vacancy (2−), 4.83 eV for the Al vacancy (3−), 3.93 eV for interstitial O (2−), 6.17 eV for interstitial N (3−), 4.42 eV for the Al vacancy (2−, spin 1/2), 6.87 eV for N on Zn (3−), 2.65 eV for the Zn vacancy (−, spin 1/2), 5.30 eV for interstitial N (2−, spin 1/2), 5.32 eV for N on Zn (2−, spin 1/2), 5.37 eV for O on Zn (2−), 8.29 eV for O on Al (3−), 6.30 eV for N on Al (2−), 10.59 eV for Zn on N (3−), 7.28 eV for Zn on O (2−), 7.97 eV for O on Al (2−, spin 1/2), 4.30 eV for interstitial N (−), 4.49 eV for interstitial O (−, spin 1/2), 4.55 eV for N on Zn (−, spin 1), 9.37 eV for Zn on N (2−, spin 1/2), 5.13 eV for N on Al (−, spin 1/2), 5.89 eV for O on Zn (−, spin 1/2), 6.29 eV for Zn on O (−, spin 1/2), 13.49 eV for Al on N (2−), 7.55 eV for O on Al (−), 8.42 eV for Zn on N (−) and 9.96 eV for Al on O (−). Where a defect costs more at a greater charge, by these energies it never takes that charge with the Fermi level in the gap. N on O (−) has 1 Al at 1.82 Å and 3 Zn at 1.91 to 1.94 Å, where O had 1 Al at 1.81 Å and 3 Zn at 2.01 to 2.04 Å.", "HSE06 often falls short in a gap this wide. DD-RSH-CAM, a hybrid whose exact exchange follows the crystal's screening in r²SCAN, puts the band edges 4.4 eV apart, by our DFT code and without spin–orbit coupling. In oxides that is often 0.5 eV or more too wide. With its edges in place of HSE06's, the same defects would give a p-type limit of 2.79 eV and an n-type limit of 0.49 eV. In our tests on four oxides and nitrides, published n-type limits lay within about 0.2 eV of DD-RSH-CAM's, and three p-type ones between the two hybrids'.", "O on Zn (4+), O on Zn (3+), N on Zn (3+), N on Al (4+) and Al on N (7+) are left out, since each doesn't hold that charge here, and takes electrons from the valence band or from distant atoms. The N vacancy (3−), the N vacancy (−), the N vacancy (2−), O on Zn (4−), O on Zn (3−), O on Al (5−), O on Al (4−), N on Zn (5−), N on Zn (4−), N on Al (4−), N on Al (3−), Zn on O (4−), Zn on O (3−), Al on O (3−), Al on O (2−), Al on N (4−), Al on N (−) and Al on N (3−) are left out, since each doesn't hold that charge here, and gives electrons to the conduction band or to distant atoms. Whether a defect holds a charge was tested only in PBEsol or r²SCAN, so a state that is left out might be held with the Fermi level between r²SCAN's band edge and HSE06's. One of the runs for interstitial N (−) gave no usable energy, so a cheaper form may have been missed. A hole or an electron in a wide orbital that is made of a band's own states is taken to move with that band's edge from r²SCAN to HSE06. The formation energies above include that change, which is 0.25 eV for interstitial Zn (+, spin 1/2), 1.50 eV for O on Al (3+), 0.75 eV for N on Zn (2+, spin 1/2), 0.75 eV for N on Al (3+, spin 1/2) and 0.50 eV for Al on N (2−)."]}, "run_times": {"this_property": ["Our DFT code, r²SCAN single point (12 atoms, 72 k-points): 8 s on 4 vCPUs (AMD EPYC).", "Our DFT code, HSE06 single point with band energies (12 atoms, 105 k-points, bands at 4 k-points): 80 s on 16 vCPUs (AMD EPYC).", "Our DFT code, r²SCAN single point with band energies (12 atoms, 126 k-points, bands at 4 k-points): 25 s on 4 vCPUs (Intel Xeon Platinum 8259CL).", "Our DFT code, r²SCAN DFPT Γ-point phonons, permittivity and Born charges with their ground state (12 atoms, 120 k-points, further k-points of its own for the field's response): 38 s on 16 vCPUs (AMD EPYC).", "pydefect, finite-size charge corrections, 240 runs: 2 to 3 s each on 4 vCPUs, summing to 8.1 min.", "Our DFT code, r²SCAN DFPT permittivity and Born charges with their ground state (12 atoms, 120 k-points, further k-points of its own for the field's response): 18 s on 16 vCPUs (AMD EPYC).", "Our DFT code, RPA@r²SCAN dielectric matrix at one q-point with its ground state (12 atoms, 4 k-points, 1,214 empty bands, 150 eV screening cutoff): 14 s on 16 vCPUs (AMD EPYC).", "Our DFT code, DD-RSH-CAM single point (12 atoms, 105 k-points): 27 s on 16 vCPUs (AMD EPYC).", "Our DFT code, DD-RSH-CAM's screened stand-in single point with band energies (12 atoms, 105 k-points, bands at 4 k-points): 1.7 min on 16 vCPUs (AMD EPYC).", "Its runs, timed or not, include those on the perfect crystal, and any on an element, but not those behind its hull of competing phases."]}}